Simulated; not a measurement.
{"formula": "Sr3BiN", "space_group": "P6_3/mmc", "property": "relaxed structure and formation energy", "method": {"name": "r²SCAN+rVV10", "program": "our DFT code"}, "notes": ["A learned potential took the relaxation's first steps, and DFT finished it. No distortion of lower symmetry was looked for, except any that an order of spins or orbitals brings, so the crystal may be unstable against one.", "The values with spin–orbit coupling rest on a further run, with no atom moved. All the others leave it out. In our tests on six compounds, our DFT code and VASP differed by 0.01 eV per atom on average in the coupling's effect on the formation energy.", "The hull is built from a list of measured and predicted phases of these elements, in the same method. Most of those were relaxed by a learned potential and then loosely by DFT, which in a few left the potential's cell as it was.", "Without spin–orbit coupling, which lowers free atoms of Tl, Pb, Bi and Po, the cohesive energy is too high.", "The formation energy is relative to fcc Sr (ferromagnetic in r²SCAN+rVV10, unlike the real metal; the moments lower that metal by about 8 meV per Sr atom), rhombohedral Bi and N₂ molecules.", "Without spin–orbit coupling, the gap in r²SCAN+rVV10 of a compound of Pb, Bi or Po can be far wider than the real one, as it is in PbTe and Bi₂Te₃.", "With spin–orbit coupling a gap in r²SCAN+rVV10 is usually too narrow, so it needn't be nearer the real one than the gap without."], "structure": {"cell": {"a": 7.279, "c": 6.34}, "sites": [["Sr", "6h", 0.8455, 0.691, 0.25], ["Bi", "2c", "1/3", "2/3", 0.25], ["N", "2a", 0, 0, 0]], "relaxed_in": "r²SCAN+rVV10", "before_relaxation": {"source": "a calculated one from the Alexandria database", "space_group": "P6_3/mmc", "cell": {"a": 7.386, "c": 6.422}, "sites": [["Sr", "6h", 0.8464, 0.6928, 0.25], ["Bi", "2c", "1/3", "2/3", 0.25], ["N", "2a", 0, 0, 0]]}}, "values": {"formation_energy_eV_per_atom": -1.091, "energy_above_hull_meV_per_atom": 19, "cohesive_energy_eV_per_atom": 3.73, "band_gap_eV": 0.77, "gap_is_direct": true, "least_direct_gap_eV": 0.77, "density_g_per_cm3": 5.55, "volume_Å3_per_atom": 29.09, "magnetic_order": "none", "formation_energy_with_spin_orbit_eV_per_atom": -1.075, "band_gap_with_spin_orbit_eV": 0.58, "least_direct_gap_with_spin_orbit_eV": 0.58, "dimensions_of_bonding": 3, "is_polar": false, "nearest_neighbours_Å": {"Sr–N": 2.51, "Sr–Bi": 3.64}, "neighbours": {"Sr": "2 N at 2.51 Å (78° apart), 8 Sr (2 at 3.37, 4 at 3.72 and 2 at 3.90 Å) and 4 Bi (2 at 3.64 and 2 at 3.89 Å)", "Bi": "12 Sr (6 at 3.64 and 6 at 3.89 Å) [anticuboctahedron]", "N": "6 Sr at 2.51 Å [NSr₆ octahedron, angles 84 to 96°]"}, "lowest_mixture_of_other_formulas": [{"formula": "Sr9Bi3N2", "space_group": "P-3m1", "share_of_atoms": 0.8, "formation_energy_eV_per_atom": -0.955, "structure_is_from": "Alexandria"}, {"formula": "SrN2", "space_group": "I4/mmm", "share_of_atoms": 0.129, "formation_energy_eV_per_atom": -0.73, "structure_is_from": "the Materials Project"}, {"formula": "Sr3Bi2", "space_group": "R-3", "share_of_atoms": 0.071, "formation_energy_eV_per_atom": -1.116, "structure_is_by_analogy": true}], "energy_above_that_mixture_meV_per_atom": -153}, "measured": ["Measured on Sr3BiN (Pm-3m): band gap 0.89 eV (powder, diffuse reflectance).", "Measured on Sr3BiN (Pm-3m): optical gap 0.89 eV (at an unstated temperature, by diffuse reflectance, on a powder)."], "notes_on_the_results": {"notes": ["The crystal lies 19 meV per atom above another structure of this formula, one from the Materials Project in space group Pm-3m. That structure has a formation energy of −1.110 eV per atom and 28.1 Å³ per atom, and is listed with 5 atoms in its primitive cell. On its own mesh of k-points, that structure's gap is 0.5 eV in r²SCAN+rVV10 (a full calculation, which looks between those k-points, may find it up to 1 eV narrower, or closed). The Materials Project or the COD lists a sample in that space group.", "The relaxed crystal is itself among the listed phases, one built by analogy with a form of Ba₃BiN.", "No moments survive from a start with parallel spins.", "The band gap is direct, at Γ.", "Spin–orbit coupling changes the gap by at most a third, and on average narrows the direct gaps by under a third of the least one, so the bands are taken not to be inverted by it."], "on_the_method": {"known_error": "On compounds with a large volume per atom in our tests, it missed measured formation enthalpies by 0.06 eV per atom and volumes by 1.7% on average. Its competing phases and elements may have used any of our builds. Put on one zero, their energies agreed within 0.13 meV per atom in nine of ten, but about one magnetic run in fifty ended in another state."}}, "run_times": {"relaxation_and_ground_state": ["The learned potential PET-MAD, first guess at the structure, which DFT may not use (10 atoms): 11 s on 4 vCPUs (AMD EPYC).", "Our DFT code, r²SCAN+rVV10 single point, 3 runs (10 atoms): from 7 s (4×4×4 k-mesh) to 10 s (150 k-points) on 4 vCPUs (AMD EPYC), summing to 27 s.", "Our DFT code, r²SCAN+rVV10 relaxation (10 atoms, 80 k-points, 6 steps): 16 s on 4 vCPUs (AMD EPYC).", "Our DFT code, r²SCAN+rVV10 single point with band energies (10 atoms, 5×5×5 k-mesh, bands at 68 k-points): 10 s on 16 vCPUs (AMD EPYC).", "Our DFT code, r²SCAN+rVV10 single point with band energies (10 atoms, 5×5×5 k-mesh, bands at 3 k-points): 11 s on 4 vCPUs (AMD EPYC).", "Our DFT code, r²SCAN+rVV10+SOC single point with band energies, 2 runs (10 atoms, 4×4×4 k-mesh): 9 s (bands at 8 k-points) and 10 s (with a search for the band edges over many further k-points) on 16 vCPUs (AMD EPYC).", "Together these used 12 vCPU-minutes."]}}